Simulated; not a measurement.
{"formula": "KBiO2", "space_group": "C2/c", "property": "lattice thermal conductivity", "of": {"temperature_K": 300}, "method": {"name": "the phonons' Boltzmann equation with three-phonon, four-phonon and isotope scattering, and wave-like tunnelling between branches, on forces from r²SCAN", "program": "The DFT code, phono3py 4.13 and FourPhonon 1.3, with our own scripts for the force constants", "known_error": "In our test of r²SCAN near 300 K on 7 crystals with such strongly damped phonons, it was typically a factor of 1.4 from the measured value, and mostly too low."}, "notes": ["The conductivity is a mean over directions, for the perfect lattice as it is at 0 K, whether or not that survives to this temperature.", "The force constants were fitted to the forces in 178 randomly displaced supercells, with Born charges found by perturbation theory with r²SCAN.", "The strongest bonds set the cubic forces' share, which says little of a loosely held atom.", "The carriers' medians are weighted by the heat that each mode carries, and that of the free path needn't be the product of the other two. These medians follow whichever modes still carry the heat, so more scattering can raise them.", "The carriers' speed along a direction is only its part that way, and the figures that name no direction are of the mean.", "Branches are counted from the lowest at each wavevector.", "The phonons' mesh has 1,386 wavevectors, and a listed mode's share of the heat is that of all its equivalent wavevectors together. The modes nearest Γ also stand for the longer waves that the mesh misses, so their shares, and those of the lowest frequencies, depend on the mesh.", "Tunnelling between branches is in the conductivity, and is left out of the shares of the heat and of the medians.", "Wavevectors q are in the reciprocal axes of the conventional cell.", "The vibrations are calculated without spin–orbit coupling, which can shift them with such heavy atoms."], "caution": "Some of these results are doubtful; see the notes after them.", "values": {"conductivity_W_per_m_K": 2.4, "conductivity_by_axis_W_per_m_K": {"a": 2.2, "b": 1.2, "c": 2.3}, "principal_conductivities_W_per_m_K": [1.2, 1.9, 3.9], "isotopically_pure_conductivity_W_per_m_K": 2.4, "conductivity_in_100_nm_grains_W_per_m_K": 1.7, "conductivity_by_axis_within_one_100_nm_grain_W_per_m_K": {"a": 1.6, "b": 0.89, "c": 1.6}, "frequency_below_which_heat_is_carried_in_100_nm_grains_cm-1": {"50%": 41, "90%": 349}, "percent_of_heat_by_the_lowest_three_branches_in_100_nm_grains": 70, "lattice_thermal_diffusivity_mm2_per_s": 1.2, "isochoric_heat_capacity_MJ_per_m3_K": 1.89, "heat_carriers": {"median_free_path_nm": 29, "median_speed_km_per_s": 1.7, "median_lifetime_ps": 16, "percent_of_heat_capacity_that_carries_half_the_heat": 1.0}, "heat_carriers_along_the_best_direction": {"median_speed_km_per_s": 1.6, "median_lifetime_ps": 16, "percent_of_heat_capacity_that_carries_half_the_heat": 0.67}, "heat_carriers_along_the_worst_direction": {"median_speed_km_per_s": 1.1, "median_lifetime_ps": 19, "percent_of_heat_capacity_that_carries_half_the_heat": 0.44}, "frequency_below_which_heat_is_carried_cm-1": {"50%": 33, "90%": 265}, "percent_of_heat_by_frequency_cm-1": {"0 to 50": 75, "50 to 100": 5, "100 to 150": 6, "150 to 200": 2, "200 to 250": 1, "250 to 300": 3, "300 to 350": 1, "350 to 400": 1, "400 to 450": 0, "450 to 500": 3, "over 500": 3}, "percent_of_heat_by_branch": {"1": 23, "2": 26, "3": 29, "4": 1, "5": 1, "6": 1, "7 to 24": 18}, "modes_that_carry_the_most_heat": [{"branch": 3, "at": "q = (1/9, 0, −2/99)", "equivalent_wavevectors": 2, "frequency_cm-1": 22, "speed_km_per_s": 4.0, "lifetime_ps": 85, "percent_of_heat": 4.1}, {"branch": 3, "at": "q = (1/9, 1/7, −2/99)", "equivalent_wavevectors": 4, "frequency_cm-1": 25, "speed_km_per_s": 3.4, "lifetime_ps": 37, "percent_of_heat": 2.5}, {"branch": 3, "at": "q = (1/9, 0, −1/9)", "equivalent_wavevectors": 2, "frequency_cm-1": 20, "speed_km_per_s": 3.5, "lifetime_ps": 65, "percent_of_heat": 2.5}, {"branch": 3, "at": "q = (1/9, 1/7, −1/9)", "equivalent_wavevectors": 4, "frequency_cm-1": 24, "speed_km_per_s": 3.1, "lifetime_ps": 37, "percent_of_heat": 2.0}, {"branch": 3, "at": "q = (0, 1/7, 1/11)", "equivalent_wavevectors": 4, "frequency_cm-1": 28, "speed_km_per_s": 3.3, "lifetime_ps": 31, "percent_of_heat": 1.9}, {"branch": 2, "at": "q = (0, 0, 1/11)", "equivalent_wavevectors": 2, "frequency_cm-1": 15, "speed_km_per_s": 2.4, "lifetime_ps": 91, "percent_of_heat": 1.6}, {"branch": 3, "at": "q = (0, 0, 1/11)", "equivalent_wavevectors": 2, "frequency_cm-1": 25, "speed_km_per_s": 3.8, "lifetime_ps": 33, "percent_of_heat": 1.5}, {"branch": 2, "at": "q = (0, 1/7, 0)", "equivalent_wavevectors": 2, "frequency_cm-1": 10, "speed_km_per_s": 1.7, "lifetime_ps": 130, "percent_of_heat": 1.4}], "heat_capacity_weighted_anharmonic_linewidth_percent_of_frequency": 4.2, "cubic_forces_at_classical_thermal_displacements_percent_of_harmonic": 20, "four_phonon_percent_of_heat_carrying_phonons_scattering": 10, "tunnelling_percent_of_conductivity": 8}, "structure": {"cell": {"a": 7.855, "b": 7.963, "c": 6.602, "beta": 132.21}, "sites": [["K", "4e", 0, 0.1195, 0.25], ["Bi", "4e", 0, 0.6449, 0.25], ["O", "8f", 0.2167, 0.1854, 0.7768]], "relaxed_in": "r²SCAN", "starting_structure": "a measured one from the Crystallography Open Database"}, "ground_state": {"method": "r²SCAN", "program": "dft", "energy_above_hull_meV_per_atom": 0, "magnetic_order": "none"}, "notes_on_the_results": {"notes": ["The direction of the lowest principal value lies along b.", "The conductivity would be 11% higher without four-phonon scattering, and 1% lower in the relaxation-time approximation.", "Our own correction for the longest sound waves, which phono3py's mesh samples poorly, gives 11% of the conductivity.", "The grains' walls are taken to scatter every phonon. The conductivity in grains includes 0.18 W/(m K) of tunnelling, which was calculated again with the walls' scattering added to the modes' widths. The values by axis within one grain include tunnelling.", "Tunnelling isn't calculated again for the mean values without four-phonon scattering and with one isotope of each element, but is held at 0.18 W/(m K).", "By the fitted force constants, the lowest optical mode at Γ is 66 cm⁻¹, moving the atoms mostly along c, with 92% of its kinetic energy on Bi; and the lowest mode of the waves that double the cell, at q = (1/2, 1/2, 1/2), is 35 cm⁻¹, with 86% of its kinetic energy on Bi. Under 40 cm⁻¹ the fit can be off by tens of cm⁻¹, and can hide a weak instability. A mode can be low because its atoms are heavy, so these shares needn't show which atom is held most loosely.", "At 300 K its phonons are strongly damped. Heat then also shifts their frequencies, which is left out, and can change the value by a third or more.", "A separate calculation of its harmonic spectrum, by frozen waves, found no imaginary mode at its own wavevectors.", "The remaining notes are on the crystal's structure and ground state.", "Its cell's c ends 11% longer than in the measured structure from which it began, which is beyond the usual error.", "Without spin–orbit coupling, a wide gap in r²SCAN of an oxide of Bi is typically within about 10% of the measured edge of absorption."]}, "run_times": {"this_property": ["Drawing of randomly displaced supercells: 2 s on 4 vCPUs (AMD EPYC).", "r²SCAN single point, 180 runs: from 6 s (24 atoms, 4 k-points) to 27 s (40 atoms, 2×2×2 k-mesh) on 4 vCPUs (AMD EPYC), summing to 48 min.", "r²SCAN single point, 2 runs (40 atoms, 12 k-points): 10 to 11 s each on 16 vCPUs (AMD EPYC).", "r²SCAN DFPT permittivity and Born charges with their ground state (8 atoms, 100 k-points, further k-points of its own for the field's response): 17 s on 16 vCPUs (AMD EPYC).", "phono3py and FourPhonon, phonon Boltzmann transport with three-phonon scattering and randomly sampled four-phonon processes, after a fit of force constants to given forces (8 atoms, 1,386 three-phonon q-points): 4.7 min on 16 vCPUs (Intel Xeon).", "Together these used 4.6 vCPU-hours."]}}